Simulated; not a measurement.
{"formula": "Zr4Nb2In3C3", "space_group": "C2/c", "property": "Bader charges", "method": {"name": "r²SCAN, with Bader's analysis of the density", "program": "our DFT code", "known_error": "In our tests on over 100 crystals, our DFT code's and VASP's mean charges of an element differed by 0.01 e in the median, and by about 0.3 e at most, in perchlorates, where our DFT code's match a calculation with all the electrons."}, "notes": ["A Bader charge is not an oxidation state: in a salt it's usually smaller, and in an alloy it also counts how the atoms share the space.", "Our own script averages the atoms' charges, and gives any maximum of the density on a bond between two like atoms of a non-metal or metalloid to those atoms.", "Electrons between the atoms, as in an electride, count as an atom's unless the density has a maximum there."], "values": {"mean_charges_e": {"Zr": 1.59, "Nb": 1.19, "In": -0.82, "C": -2.1}, "mean_basin_volumes_Å3": {"Zr": 14.2, "Nb": 15.4, "In": 26.8, "C": 13.6}}, "structure": {"cell": {"a": 9.906, "b": 5.725, "c": 15.1, "beta": 102.66}, "sites": [["Zr", "8f", 0.1124, 0.0792, 0.0863], ["Zr", "8f", 0.219, 0.0855, 0.4136], ["Nb", "8f", 0.06, 0.4148, 0.9238], ["In", "4e", 0, 0.8956, 0.25], ["In", "8f", 0.1563, 0.4267, 0.2488], ["C", "4c", 0.25, 0.25, 0], ["C", "8f", 0.0814, 0.2553, 0.5001]], "relaxed_in": "r²SCAN", "starting_structure": "a calculated one from the Open Quantum Materials Database"}, "ground_state": {"method": "r²SCAN", "program": "our DFT code", "energy_above_hull_meV_per_atom": 0, "magnetic_order": "none"}, "run_times": {"this_property": ["Our DFT code, r²SCAN single point with Bader charges (24 atoms, 225 k-points): 26 s on 16 vCPUs (Intel Xeon)."]}}